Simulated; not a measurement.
{"formula": "Ta2V3W6", "space_group": "C2/m", "property": "electric field gradients and quadrupole couplings", "method": {"name": "r²SCAN", "program": "dft", "known_error": "In our tests on 74 crystals, none a known magnet or with a U, 83 quadrupole couplings lay typically 10% from the measured ones, but small ones can be far off, and in four salts with nearly degenerate d orbitals Fe's Mössbauer splittings were mostly 1.6 to 3 times too large."}, "notes": ["The gradients are for atoms at rest. Vzz is the tensor's principal value of largest size. A coupling is the size of eQVzz/h, for the isotope's tabulated quadrupole moment Q (Stone, IAEA, INDC(NDS)-0833, 2021). A site's number counts its element's sites in the structure's order.", "Spin–orbit coupling is left out, which can move the gradients at and beside Ta and W. In our tests it moved some heavy elements' by next to nothing, and Bi's in Bi₂Se₃ by over half.", "We haven't compared a gradient at W1, W2 and W3 with measurement, so the known error doesn't cover it.", "The gradients are those of the magnetic state, whose order, uneven filling of the orbitals or slight distortion can give a site a gradient or an asymmetry that the structure's symmetry forbids. Where it makes a site's atoms differ, the largest is given. An NQR line leaves out the hyperfine field of that order, which would split it.", "The remaining notes are on the crystal's structure and ground state.", "r²SCAN can give a metal moments that are too large, or that the real one lacks, and can choose the wrong order."], "caution": "Some of these results are doubtful; see the notes after them.", "values": {"sites": {"Ta": {"Vzz_1e21_V_per_m2": -2.95, "asymmetry": 0.62, "isotope": "181Ta", "quadrupole_coupling_size_MHz": 226, "highest_NQR_line_MHz": 46.4}, "V1": {"Vzz_1e21_V_per_m2": 2.15, "asymmetry": 0.2, "Vzz_axis": "at 58° to its shortest bond (to Ta)", "isotope": "51V", "quadrupole_coupling_size_MHz": 2.7, "highest_NQR_line_MHz": 0.576}, "V2": {"Vzz_1e21_V_per_m2": 1.15, "asymmetry": 0.47, "Vzz_axis": "along c (towards a neighbouring V)", "isotope": "51V", "quadrupole_coupling_size_MHz": 1.45, "highest_NQR_line_MHz": 0.304}, "W1": {"Vzz_1e21_V_per_m2": 3.6, "asymmetry": 0.54}, "W2": {"Vzz_1e21_V_per_m2": -3.13, "asymmetry": 0.33}, "W3": {"Vzz_1e21_V_per_m2": -2.89, "asymmetry": 0.95}}}, "structure": {"cell": {"a": 28.269, "b": 4.42, "c": 2.746, "beta": 93.67}, "sites": [["Ta", "4i", 0.4536, 0, 0.6372], ["V", "2a", 0, 0, 0], ["V", "4i", 0.1836, 0, 0.4549], ["W", "4i", 0.0941, 0, 0.7325], ["W", "4i", 0.272, 0, 0.1846], ["W", "4i", 0.3606, 0, 0.9115]], "relaxed_in": "r²SCAN", "starting_structure": "a calculated one from the Alexandria database"}, "ground_state": {"method": "r²SCAN", "program": "dft", "energy_above_hull_meV_per_atom": 69, "magnetic_order": "ferromagnetic", "kind_of_order_is_decided_in_this_method": false}, "notes_on_the_results": {"notes": ["By Löwdin's projections, V1's d orbitals hold 3.89 electrons, and dxy + dx²−y² − (dxz + dyz)/2 − dz² is +0.05, with z along the axis of Vzz; V2's d orbitals hold 3.92 electrons, and dxy + dx²−y² − (dxz + dyz)/2 − dz² is +0.04, with z along the axis of Vzz. These counts move charge from anions to cations, so they compare only between sites with like neighbours, and to about 0.03 electron. A positive imbalance makes Vzz more positive, but uneven p orbitals, which aren't counted, often outweigh it.", "At Ta, W1, W2 and W3, a coarser mesh of k-points may change the gradient by up to a quarter, or by 0.04 × 10²¹ V/m² where it is small.", "Where the asymmetry is near 1, Vzz's sign and axis say little.", "The remaining notes are on the crystal's structure and ground state.", "The magnetic order is undecided, since the lowest states are too close to rank with confidence."]}, "run_times": {"this_property": ["r²SCAN single point with electric field gradients, 2 runs (11 atoms, spin-polarised): 51 s (540 k-points) and 1.9 min (1,152 k-points) on 16 vCPUs (AMD EPYC).", "r²SCAN single point (11 atoms, 540 k-points, spin-polarised): 58 s on 16 vCPUs (AMD EPYC).", "Together these used 59 vCPU-minutes."]}}